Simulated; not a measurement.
{"formula": "La3SI7", "space_group": "P3m1", "property": "orbital make-up of the electronic states", "method": {"name": "r²SCAN+rVV10, with Löwdin's projections of the states", "program": "our DFT code", "known_error": "In our tests on 61 crystals, our DFT code and VASP agreed within 0.05 eV on a centre and 1 point on a share nine times in ten, but another choice of orbitals often changes a share by 10 to 60% of itself, and typically moves a centre by 0.1 eV, or by 0.3 for an early metal's d and 0.7 for a metal's p."}, "notes": ["Our DFT code projects the states on free atoms' orbitals, made orthogonal by Löwdin's method, and our own script averages over energy, so counts and shares are approximate.", "A shell's centre is the mean energy of the middle 80% of its filled states, over all its element's atoms, and its marks are the means around their 10% and 90% points. Its count includes its share of the bonds, so a formally empty shell has one too.", "Energies are from the valence-band top, and states are counted down to −12 eV, or −17 for La 5d, S 3p and I 5p. A shell may have gaps between its marks, so its centre is a mean and needn't be a level. Weight in a distant band can pull a mark far out, and the centre too.", "The shares of the highest filled and the lowest empty state are means over any states that are degenerate with them. Those within 0.3 eV can differ, since a flatter band nearby can outweigh that state.", "The rest of the states lies in shells that aren't named, such as most elements' outer s, or in no orbital, as between the atoms. Most metals' empty p shells aren't projected on, so their neighbours' counts and shares take in part of that weight.", "The d shell of La is wide enough to take in part of the neighbours' states, so its weight in the filled states can be too high.", "The f shell of La is empty in the free atom, so its count is mixed in from other states, and its weight in the filled states depends much on the projection.", "r²SCAN puts the empty f levels of La too low, so their share of the lowest empty states can be too high.", "These states are calculated without spin–orbit coupling, which would split I 5p.", "The remaining notes are on the crystal's structure and ground state.", "The gap of a halide in r²SCAN+rVV10 is typically 25 to 35% too narrow, by our tests.", "With spin–orbit coupling a gap in r²SCAN+rVV10 is usually too narrow, so it needn't be nearer the real one than the gap without."], "values": {"filled_shells": {"La 5d": {"electrons_per_atom": 1.7, "centre_eV": null, "lower_mark_eV": null, "upper_mark_eV": -0.7}, "La 4f": {"electrons_per_atom": 0.2, "centre_eV": -0.74, "lower_mark_eV": -3.0, "upper_mark_eV": -0.2}, "S 3p": {"electrons_per_atom": 4.7, "centre_eV": -1.2, "lower_mark_eV": -2.1, "upper_mark_eV": -0.5}, "I 5p": {"electrons_per_atom": 5.3, "centre_eV": -1.13, "lower_mark_eV": -2.2, "upper_mark_eV": -0.2}}, "shares_within_0.3_eV_of_the_valence_band_top_percent": {"I 5p": 93, "La 4f": 2, "S 3p": 2, "La 5d": 2, "the rest": 1}, "shares_within_0.3_eV_of_the_conduction_band_bottom_percent": {"La 5d": 60, "La 4f": 30, "I 5p": 4, "S 3p": 1, "the rest": 5}, "shares_of_the_highest_filled_state_percent": {"I 5p": 88, "La 4f": 6, "S 3p": 4, "the rest": 1}, "shares_of_the_lowest_empty_state_percent": {"La 5d": 82, "I 5p": 5, "La 4f": 5, "S 3p": 1, "the rest": 6}}, "structure": {"cell": {"a": 9.054, "c": 6.89}, "sites": [["La", "3d", 0.1583, 0.8417, 0], ["S", "1a", 0, 0, 0.176], ["I", "1b", "1/3", "2/3", 0.7293], ["I", "3d", 0.5011, 0.4989, 0.2469], ["I", "3d", 0.8331, 0.1669, 0.7248]], "relaxed_in": "r²SCAN+rVV10", "starting_structure": "a calculated one from the Alexandria database"}, "ground_state": {"method": "r²SCAN+rVV10", "program": "our DFT code", "energy_above_hull_meV_per_atom": 99, "magnetic_order": "none"}, "notes_on_the_results": {"notes": ["Part of La 5d lies far down, among the s bands, which pull its lower mark down to −9.9 eV, and can pull its centre too, which comes out at −2.24 eV, so neither is given as a value."]}, "run_times": {"this_property": ["Our DFT code, r²SCAN+rVV10 single point with density of states (11 atoms, 4×4×4 k-mesh, 392-point k-mesh for the density of states): 31 s on 16 vCPUs (AMD EPYC)."]}}